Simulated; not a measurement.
{"formula": "AgScV2O7", "space_group": "C2", "property": "phonon spectrum", "method": {"name": "harmonic phonons by finite displacements in r²SCAN", "program": "The DFT code for the forces and phonopy 4.13 for the dynamical matrices, with our own scripts for the force constants, their interpolation and the sums", "known_error": "In our tests of r²SCAN on insulators without moments, the highest optical frequency at Γ, without any longitudinal shift, was typically 1.3% from the measured one (91 crystals) and the entropy at 298 K 1.2% (62), with nine in ten within about 6 and 4%, but one soft polar mode was 30% too low. Those tests had phonopy's usual interpolation, and not this one, which hasn't been tested against measurement. It's least sure for the softest sound waves, which it can make too stiff or too soft, and so for the displacements, above all in layers, chains or molecules."}, "notes": ["The force constants are from frozen waves at 6 distinct wavevectors, on a superlattice that is at least 9 Å across. 2 further waves were calculated apart, and the interpolation doesn't use them.", "The LO–TO splitting is from Born charges and ε∞ found by perturbation theory with r²SCAN.", "The optical frequencies at Γ are without the shift of the longitudinal modes.", "On a superlattice under 10 Å across the displacements may be off by 5% or more, since it has few of the long waves on which they rest.", "The sums over the modes are given whether or not the crystal survives to each temperature, and leave out anharmonicity and thermal expansion.", "An instability between the calculated wavevectors could be missed, as could a weak one to a uniform strain.", "The Debye temperature is that of a Debye spectrum with the same mean frequency, and can lie far from the usual one, which rests on the sound waves.", "Wavevectors q are in the reciprocal axes of the conventional cell. After ≡ comes the shortest equivalent one.", "The remaining notes are on the crystal's structure and ground state.", "r²SCAN puts Cu's and Ag's filled d levels too high, so such a compound's gap is typically 0.8 to 1.5 eV too narrow, and can close."], "structure": {"cell": {"a": 7.296, "b": 8.554, "c": 4.951, "beta": 103.48}, "sites": [["Ag", "2a", 0, 0, 0], ["Sc", "2a", 0, 0.6077, 0], ["V", "4c", 0.2082, 0.2661, 0.4141], ["O", "2b", 0, 0.1931, 0.5], ["O", "4c", 0.1252, 0.7846, 0.2859], ["O", "4c", 0.1613, 0.4393, 0.2528], ["O", "4c", 0.2239, 0.635, 0.8028]], "relaxed_in": "r²SCAN", "starting_structure": "a calculated one from the Open Quantum Materials Database"}, "values": {"has_imaginary_modes": false, "highest_frequency_cm-1": 983, "optical_frequencies_at_gamma_cm-1": [30, 79, 95, 101, 120, 141, 177, 180, 201, 241, 272, 285, 297, 309, 310, 330, 342, 352, 364, 369, 410, 434, 535, 708, 782, 795, 828, 828, 905, 927], "highest_longitudinal_frequency_at_gamma_cm-1": 971, "frequencies_at_zone_boundary_cm-1": {"q = (1, 0, 0) ≡ (0, 1, 0)": [23, 63, 87, 98, 102, 117, 137, 141, 148, 183, 216, 221, 241, 248, 260, 288, 302, 325, 341, 345, 358, 377, 392, 396, 413, 551, 727, 776, 806, 835, 900, 904, 974], "q = (1/2, 1/2, 0)": [27, 46, 77, 90, 96, 110, 124, 134, 149, 166, 189, 221, 240, 256, 275, 287, 306, 326, 335, 340, 346, 378, 388, 414, 433, 535, 742, 794, 819, 825, 893, 909, 964], "q = (1, 0, 1/2)": [27, 53, 61, 78, 110, 114, 120, 132, 159, 160, 189, 213, 222, 261, 264, 290, 294, 318, 322, 346, 352, 374, 391, 397, 444, 548, 726, 807, 812, 836, 891, 910, 937], "q = (0, 0, 1/2)": [30, 79, 85, 87, 95, 109, 128, 130, 153, 187, 207, 224, 248, 257, 261, 279, 295, 306, 332, 355, 366, 378, 385, 425, 435, 541, 719, 788, 811, 815, 896, 904, 983], "q = (1/2, 1/2, 1/2)": [30, 55, 72, 78, 93, 104, 130, 148, 156, 177, 203, 213, 230, 240, 271, 289, 302, 319, 327, 342, 355, 374, 402, 413, 428, 535, 736, 799, 806, 837, 892, 906, 958]}, "dispersion_cm-1": {"(ζ, 0, 0)": {"ζ = 0": [0, 0, 0, 33, 79, 95, 101, 122, 141, 177, 180, 211, 242, 272, 285, 300, 309, 320, 342, 350, 352, 364, 383, 434, 439, 535, 771, 782, 815, 828, 889, 927, 939], "ζ = 1/2*": [27, 57, 81, 91, 104, 113, 124, 134, 139, 163, 188, 204, 234, 254, 281, 290, 315, 332, 334, 344, 349, 381, 394, 412, 422, 537, 760, 783, 810, 831, 895, 917, 952], "ζ = 1": [23, 63, 87, 98, 102, 117, 137, 141, 148, 183, 216, 221, 241, 248, 260, 288, 302, 325, 341, 345, 358, 377, 392, 396, 413, 551, 727, 776, 806, 835, 900, 904, 974]}, "(0, ζ, 0)": {"ζ = 0": [0, 0, 0, 30, 80, 95, 103, 120, 141, 179, 193, 201, 241, 274, 285, 297, 310, 330, 341, 350, 356, 368, 369, 410, 442, 537, 708, 795, 813, 828, 897, 905, 971], "ζ = 1/2*": [23, 49, 68, 69, 101, 117, 120, 125, 151, 182, 192, 210, 234, 264, 274, 300, 316, 317, 330, 344, 364, 371, 376, 409, 429, 544, 715, 790, 817, 824, 899, 904, 972], "ζ = 1": [23, 63, 87, 98, 102, 117, 137, 141, 148, 183, 216, 221, 241, 248, 260, 288, 302, 325, 341, 345, 358, 377, 392, 396, 413, 551, 727, 776, 806, 835, 900, 904, 974]}, "(0, 0, ζ)": {"ζ = 0": [0, 0, 0, 34, 79, 95, 101, 120, 141, 177, 180, 201, 258, 272, 288, 309, 309, 319, 342, 352, 364, 367, 374, 421, 434, 535, 712, 782, 826, 828, 903, 927, 961], "ζ = 1/4*": [29, 56, 63, 85, 93, 99, 115, 125, 150, 161, 199, 203, 256, 268, 271, 292, 305, 318, 339, 350, 360, 377, 380, 425, 433, 538, 715, 786, 817, 822, 900, 912, 975], "ζ = 1/2": [30, 79, 85, 87, 95, 109, 128, 130, 153, 187, 207, 224, 248, 257, 261, 279, 295, 306, 332, 355, 366, 378, 385, 425, 435, 541, 719, 788, 811, 815, 896, 904, 983]}}, "density_of_states": {"bin_width_cm-1": 50, "percent_of_modes": [4, 10, 11, 8, 7, 8, 12, 9, 6, 0, 3, 0, 0, 0, 3, 3, 6, 3, 4, 2]}, "mean_frequency_cm-1": 371, "mean_frequency_by_element_cm-1": {"Ag": 74, "Sc": 260, "V": 408, "O": 418}, "debye_temperature_of_the_mean_frequency_K": 711, "widest_gap_cm-1": 157, "branch_groups": [{"branches": 25, "range_cm-1": [0, 445], "kinetic_energy_percent": {"O": 61, "V": 15, "Ag": 12, "Sc": 12}}, {"branches": 1, "range_cm-1": [532, 551], "kinetic_energy_percent": {"V": 50, "O": 49}}, {"branches": 4, "range_cm-1": [708, 842], "kinetic_energy_percent": {"O": 67, "V": 32}}, {"branches": 3, "range_cm-1": [888, 983], "kinetic_energy_percent": {"O": 87, "V": 13}}], "zero_point_energy_meV_per_atom": 68.9, "vibrational_free_energy_meV_per_atom": {"50 K": 68, "100 K": 66, "200 K": 54, "298 K": 35, "600 K": -61, "1000 K": -241}, "vibrational_entropy_J_per_K_mol_atoms": {"50 K": 2.7, "100 K": 7.1, "200 K": 15.6, "298 K": 22.4, "600 K": 37.1, "1000 K": 49.1}, "isochoric_heat_capacity_J_per_K_mol_atoms": {"50 K": 4.2, "100 K": 9.1, "200 K": 15.4, "298 K": 18.7, "600 K": 22.8, "1000 K": 24.1}, "isochoric_specific_heat_at_298_K_J_per_g_K": 0.561, "mean_on_site_force_constant_N_per_m": {"Ag": 53, "Sc": 212, "V": 756, "O": 236}, "rms_displacement_along_one_axis_at_298_K_Å": {"Ag": 0.19, "Sc": 0.08, "V": 0.082, "O": 0.116}, "rms_displacement_along_one_axis_at_0_K_Å": {"Ag": 0.056, "Sc": 0.043, "V": 0.04, "O": 0.065}, "rms_displacement_by_axis_at_298_K_Å": {"Ag": {"a": 0.22, "b": 0.115, "c": 0.252}, "Sc": {"a": 0.084, "b": 0.082, "c": 0.077}, "V": {"a": 0.078, "b": 0.089, "c": 0.078}, "O": {"a": 0.119, "b": 0.116, "c": 0.116}}}, "ground_state": {"method": "r²SCAN", "program": "dft", "energy_above_hull_meV_per_atom": 0, "magnetic_order": "none"}, "notes_on_the_results": {"notes": ["For the interpolation, each force constant, apart from the dipoles' part, which is summed by Ewald's method, is shared among its pair's periodic images, with weights that fall as the seventh power of their distance, and the shares are then adjusted to meet Born and Huang's conditions of rotational invariance and zero stress. That leaves the modes at the superlattice's own wavevectors as they were calculated.", "Calculated apart, the lowest mode is 21 cm⁻¹ at q = (0, 1/3, 0), where the interpolation gives 22, and 26 cm⁻¹ at q = (1/5, 1/5, 1/5), where the interpolation gives 27.", "The zone's boundary is listed only where a wave doubles the cell. The softest mode there has 97% of its kinetic energy on Ag. Ag moves furthest.", "The dispersion's lines are in the reciprocal axes of the conventional cell, and run from Γ up to the wave that doubles the primitive cell. A point with * is interpolated, which is least sure for the lowest branches, and can make a real mode imaginary, or an imaginary one real. At ζ = 0 the longitudinal modes have their shift for that direction. On a superlattice under 10 Å across, a low mode with * can be off by half or more, as one was in our test of HfVGe."]}, "run_times": {"this_property": ["r²SCAN single point, 39 runs (11 atoms): from 31 s to 51 s (both of those: 192 k-points) on 4 vCPUs, summing to 26 min.", "r²SCAN single point, 169 runs: from 12 s (22 atoms, 96 k-points) to 69 s (66 atoms, 28 k-points) on 16 vCPUs, summing to 77 min.", "r²SCAN DFPT permittivity and Born charges with their ground state (11 atoms, 120 k-points, further k-points of its own for the field's response): 12 s on 16 vCPUs (AMD EPYC).", "phonopy, phonon spectrum and thermal properties from given force constants (11 atoms): 4 s on 4 vCPUs (AMD EPYC).", "phonopy, phonon spectrum and thermal properties from given force constants (11 atoms): 15 s on 1 vCPU (Intel Xeon).", "phonopy, phonon density of states from given force constants (11 atoms): 6 s on 1 vCPU (Intel Xeon).", "phonopy, phonon dispersion from given force constants (11 atoms): 1 s on 1 vCPU (Intel Xeon).", "Together these used 22 vCPU-hours."]}}